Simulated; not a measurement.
{"formula": "AsHSe2", "space_group": "P-1", "property": "band gap", "method": {"name": "HSE06, without phonons or spin–orbit coupling, but for the values that name the coupling", "program": "dft", "known_error": "In our tests on 27 semiconductors to which it gave under 1 eV, HSE06 missed the measured gap by 0.2 eV on average."}, "notes": ["HSE06's band edges were sought on its k-mesh, at points where the ground state's bands lie at or near their edges, and where its own levels pointed to a narrower gap. So a place that symmetry doesn't fix is usually taken from those bands, and is only rough.", "Coordinates of k are in the reciprocal axes of the conventional cell."], "values": {"band_gap_eV": 0.36, "gap_type": "indirect", "valence_top_at": "zone-boundary point k = (0, 0.5, −0.5)", "conduction_bottom_at": "near k = (0, −0.46, 0.02)", "least_direct_gap_eV": 0.48, "least_direct_gap_at": "near k = (0, 0.48, −0.3)", "band_gap_with_spin_orbit_eV": 0.35}, "structure": {"cell": {"a": 3.721, "b": 4.066, "c": 11.758, "alpha": 93.45, "beta": 93.8, "gamma": 90.35}, "sites": [["As", "2i", 0.2306, 0.3542, 0.3273], ["H", "2i", 0.0722, 0.8775, 0.8885], ["Se", "2i", 0.2291, 0.3618, 0.1237], ["Se", "2i", 0.2748, 0.2566, 0.6276]], "relaxed_in": "r²SCAN+rVV10", "starting_structure": "a calculated one from the Alexandria database"}, "ground_state": {"method": "r²SCAN+rVV10", "program": "dft", "energy_above_hull_meV_per_atom": 41, "band_gap_eV": 0.25, "magnetic_order": "none"}, "notes_on_the_results": {"notes": ["At their nearest, the two edges' k-points lie 0.26 Å⁻¹ apart.", "The gap with spin–orbit coupling is HSE06's, less the 0.01 eV that the coupling takes from the gap in r²SCAN on this structure."]}, "run_times": {"this_property": ["HSE06 single point with band energies, 4 runs (8 atoms, 96 k-points): from 36 s (bands at 14 k-points) to 49 s (bands at 4 k-points) on 16 vCPUs (Intel Xeon), summing to 2.6 min.", "r²SCAN single point (8 atoms, 48 k-points): 9 s on 4 vCPUs (Intel Xeon).", "r²SCAN single point (8 atoms, 240 k-points): 10 s on 16 vCPUs (Intel Xeon).", "r²SCAN single point with band energies (8 atoms, 120 k-points, bands at 380 k-points): 19 s on 16 vCPUs (Intel Xeon).", "r²SCAN single point with band energies, 3 runs (8 atoms, 120 k-points, bands at 30 k-points): 18 to 19 s each on 4 vCPUs (Intel Xeon), summing to 56 s.", "r²SCAN+SOC single point with band energies (8 atoms, 100 k-points, with a search for the band edges over many further k-points): 26 s on 16 vCPUs (Intel Xeon).", "Together these used 61 vCPU-minutes.", "Of these, the runs added for a study of the band edges with spin–orbit coupling (methods run: r²SCAN, r²SCAN+SOC) used 19 vCPU-minutes.", "A calculation may also rest on runs that weren't added for it."]}}